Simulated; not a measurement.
{"formula": "AgCuOS", "space_group": "P2_1/m", "property": "plasma frequency and Fermi velocity", "method": {"name": "r²SCAN", "program": "The DFT code and BoltzTraP2 26.3.1", "known_error": "In our tests on 28 metals, its plasma frequencies missed the measured ones by 13% in the median and were mostly too high, most of all in the magnets Fe and FeSn, at 1.7 and 2.6 times the measured."}, "notes": ["BoltzTraP2 interpolated the bands from 4878 irreducible k-points. The sums over the Fermi surface are at 300 K, without spin–orbit coupling. The plasma frequency is Drude's, unscreened. All electrons are taken to have one mean free path λ, which isn't calculated. Correlations that make electrons heavier are left out.", "These are the figures of the magnetic order that is given, and can change much with that order.", "The remaining notes are on the crystal's structure and ground state.", "r²SCAN binds monovalent Cu in oxides too weakly against divalent Cu and the metal, by about 0.1 eV for each Cu atom in our test against measurement. So it makes Cu₂O unstable against CuO and Cu, though the real one is stable.", "r²SCAN can give a metal moments that are too large, or that the real one lacks, and can choose the wrong order."], "caution": "The crystal's structure or ground state is in some doubt; see the notes after the results.", "structure": {"cell": {"a": 3.723, "b": 3.606, "c": 9.042, "beta": 90.1}, "sites": [["Ag", "2e", 0.2483, 0.25, 0.3524], ["Cu", "2e", 0.2546, 0.25, 0.932], ["O", "2e", 0.7528, 0.25, 0.9803], ["S", "2e", 0.2519, 0.25, 0.6711]], "relaxed_in": "r²SCAN", "starting_structure": "a calculated one from the Open Quantum Materials Database"}, "values": {"plasma_frequency_eV": 3.4, "rms_fermi_velocity_1e5_m_per_s": 3.61, "resistivity_times_mean_free_path_1e-16_ohm_m2": 18.2, "lowest_plasma_frequency_eV": 2.15, "highest_plasma_frequency_eV": 4.42, "resistivity_times_mean_free_path_along_best_axis_1e-16_ohm_m2": 12.9, "resistivity_times_mean_free_path_along_worst_axis_1e-16_ohm_m2": 27.3}, "ground_state": {"method": "r²SCAN", "program": "dft", "energy_above_hull_meV_per_atom": 280, "magnetic_order": "antiferromagnetic"}, "notes_on_the_results": {"notes": ["The plasma frequency is 4.42 eV along b, 3.25 at 2° from a and 2.15 at 2° from the normal to the ab plane, with a root mean square of 3.40. On their own k-mesh, these sums have 0.51 states per eV and atom at the Fermi level.", "The resistivity times λ is 12.9 × 10⁻¹⁶ Ω m² along b, 19.8 at 6° from a and 27.3 at 6° from the normal to the ab plane, with a harmonic mean of 18.2.", "The remaining notes are on the crystal's structure and ground state.", "The crystal's structure is within 0.1 Å of space group Pmmn.", "The crystal's relaxation began in space group P4/nmm with 8 atoms in the primitive cell, and didn't keep that symmetry.", "Against the structure on which the magnetic orders were first compared, the lowest one's relaxation strains the crystal by up to 1.6% and shifts atoms by up to 0.18 Å."]}, "run_times": {"this_property": ["r²SCAN single point with band energies, 26 runs (16 atoms, 384 k-points, spin-polarised): from 35 s (bands at 88 k-points) to 1.8 min (bands at 375 k-points) on 16 vCPUs (AMD EPYC), summing to 25 min.", "BoltzTraP2, band interpolation and Boltzmann transport, 4 runs (16 atoms): from 6 s (14 bands, 88 irreducible k-points) to 23 s (16 bands, 1,729 irreducible k-points) on 4 vCPUs (AMD EPYC), summing to 45 s.", "BoltzTraP2, band interpolation and Boltzmann transport (16 atoms, 16 bands, 4,878 irreducible k-points): 1.7 min on 32 vCPUs (AMD EPYC).", "Together these used 7.7 vCPU-hours."]}}